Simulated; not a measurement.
{"formula": "EuTe", "space_group": "Fm-3m", "property": "relaxed structure and ground state", "method": {"name": "PBE", "program": "dft", "in_general": "The crystal is relaxed with density functional theory in a plane-wave PAW code, using PBE, a GGA functional, with spin. DFT starts from a learned potential's guess (PET-MAD or PET-OMat) where that lies near the starting structure, and from the starting structure too where the guess goes far. A few collinear magnetic orders are tried wherever a moment survives, and the relaxation keeps the starting symmetry unless such an order lowers it. All this is at 0 K, for perfectly ordered crystals, without zero-point energy, spin–orbit coupling, a Hubbard U or long-range dispersion forces.", "caveats": ["The ground state's runs didn't search the filling of the open d or f shell, so a state of lower energy, perhaps with a gap, may have been missed."]}, "caution": "Some of these results are doubtful; see the notes after them.", "values": {"volume_Å3_per_atom": 34.94, "density_g_per_cm3": 6.64, "formation_energy_eV_per_atom": -1.693, "band_gap_eV": 0.0, "magnetic_order": "ferromagnetic", "net_spin_moment_μB_per_formula_unit": 7.0, "largest_atomic_spin_moment_μB": 6.85}, "structure": {"cell": {"a": 6.538}, "sites": [["Eu", "4a", 0, 0, 0], ["Te", "4b", 0.5, 0.5, 0.5]], "relaxed_in": "PBE", "starting_structure": "a measured one from the Crystallography Open Database", "before_relaxation": {"space_group": "Fm-3m", "cell": {"a": 6.572}, "sites": [["Eu", "4a", 0, 0, 0], ["Te", "4b", 0.5, 0.5, 0.5]]}}, "measured": ["Measured at an unlisted temperature: a = 6.572 Å (Klemm and Senff, Zeitschrift für anorganische und allgemeine Chemie, 1939; COD 1010578). Cells that old were often given in kX units, and so may be 0.2% too short. The relaxed volume is 1.5% smaller."], "notes_on_the_results": {"notes": ["Relaxed EuTe: space group Fm-3m, 2 atoms in the primitive cell, 34.94 Å³ per atom, 6.64 g/cm³", "Neighbours: Eu has 6 Te at 3.27 Å [EuTe₆ octahedron]. Te has 6 Eu at 3.27 Å.", "Formation energy: −1.693 eV per atom, from bcc Eu (space group Im-3m, antiferromagnetic in PBE) and trigonal Te (space group P3_121).", "Magnetism: ferromagnetic, with a net moment of 7.00 μB per formula unit (μ₀M = 1.167 T). The pairs that Te bridges at over 140° are Eu–Te–Eu at 6.54 Å (180°). The moments within atomic spheres, whose radii are about 0.4 of each atom's shortest bond and so grow with it, are Eu 6.85, Te −0.06 μB.", "This is the lowest state found from five collinear starts. On the structure relaxed from parallel spins, rougher runs with fewer k-points give the states these energies in meV per Eu, by the share of Eu–Eu pairs that are opposed: parallel, 0; 1/4 at 4.62 Å and half at 6.54 Å, +9.8; half at 4.62 Å and all at 6.54 Å, +16.7; 2/3 at 4.62 Å and none at 6.54 Å, +17.4. With each relaxed and with the full k-points, the best other state of short period lies 16.7 meV per Eu higher. An order that turns over less often, as with two layers up and two down, or unevenly, as with one spin in four, lies closer to parallel spins, at +10.0 meV per Eu with the full k-points, but isn't counted as the best other state. The list leaves out further states, from +20 up.", "Band gap (PBE): none, as the valence and conduction bands overlap, by at least 0.21 eV. The density of states at the Fermi level, averaged over about 0.1 eV, is 0.31 per eV per atom. Its spin polarisation is 92%, in favour of the majority spin. It is on the verge of being a half-metal, and isn't counted as one: the minority spin has a gap of 1.62 eV, with the Fermi level within 0.05 eV of its upper edge. But PBE puts europium's filled 4f states too high, which often closes a gap, and makes what is said of the two spins unreliable. The electrons here nearly fill whole bands, so the real crystal may well be a semiconductor."], "on_the_method": {"caveats": ["The density of states at the Fermi level, averaged over about 0.1 eV, is 0.31 per eV per atom. Its spin polarisation is 92%, in favour of the majority spin. It is on the verge of being a half-metal, and isn't counted as one: the minority spin has a gap of 1.62 eV, with the Fermi level within 0.05 eV of its upper edge. But PBE puts europium's filled 4f states too high, which often closes a gap, and makes what is said of the two spins unreliable."]}}, "run_times": {"this_calculation": ["PBE single point, 7 runs (spin-polarised): from 2 s (2 atoms, 5×5×5 k-mesh) to 50 s (8 atoms, 256 k-points, light settings) on 4 vCPUs (Intel Xeon), summing to 2.6 min.", "PBE single point (8 atoms, 1,024 k-points, spin-polarised): 40 s on 16 vCPUs (Intel Xeon).", "PBE relaxation, 3 runs (2 atoms, spin-polarised, 3 steps): from 11 s (11×11×11 k-mesh) to 51 s (15×15×15 k-mesh) on 4 vCPUs (Intel Xeon), summing to 84 s.", "PBE relaxation (4 atoms, 2,048 k-points, spin-polarised, 4 steps): 81 s on 16 vCPUs (Intel Xeon).", "PBE single point with band energies, 2 runs (2 atoms, 16×16×16 k-mesh, spin-polarised): 9 s (bands at 5 k-points) and 11 s (bands at 108 k-points) on 4 vCPUs (AMD EPYC).", "Together these used 50 vCPU-minutes."]}}